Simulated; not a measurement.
{"formula": "Ba6TeSe2S3", "space_group": "C2/m", "property": "Seebeck coefficient against doping and temperature", "of": {"carriers": "holes"}, "method": {"name": "Boltzmann equation at a constant relaxation time, on r²SCAN's bands with spin–orbit coupling and without rVV10", "program": "The DFT code and BoltzTraP2 26.3.1", "known_error": "In our only tests with gaps over 1 eV in r²SCAN, on three oxides and TiCoSb, whose gaps reach 2.2 eV, it fell short of all 14 measured coefficients, typically by a third. Our checks add no k-points between the lines that a note describes, so a value can occasionally be off by several times what they show, above all where many bands cross near an edge, as in a supercell."}, "notes": ["Each mass is that of one parabolic band with as many holes and the same conductivity or Seebeck coefficient.", "While one sign of carrier conducts, the coefficient depends on how the relaxation time changes with energy, and not on its length. The second set of values has scattering in proportion to the density of states, which in doped crystals missed measurements by more, nearly always falling short, and sometimes had the wrong sign.", "The highest power factor is sought among the dopings of 10¹⁷ to 10²¹ per cm³ that give the coefficient the carriers' own sign, and leave the Fermi level within 0.5 eV of the gap.", "Doping only moves the Fermi level in the static crystal's bands, which is crude at 10²¹ per cm³. Phonon drag and polarons are left out, and whether the crystal can be so doped or so heated isn't calculated.", "The remaining notes are on the crystal's structure and ground state.", "The gap in r²SCAN+rVV10 is typically 20 to 30% too narrow, by our tests.", "With spin–orbit coupling a gap in r²SCAN+rVV10 is usually too narrow, so it needn't be nearer the real one than the gap without."], "caution": "Some of these results are doubtful; see the notes after them.", "structure": {"cell": {"a": 20.253, "b": 4.64, "c": 9.302, "beta": 103.38}, "sites": [["Ba", "4i", 0.1656, 0, 0.5872], ["Ba", "4i", 0.1725, 0, 0.0817], ["Ba", "4i", 0.4982, 0, 0.266], ["Te", "2a", 0, 0, 0], ["Se", "4i", 0.3328, 0, 0.6653], ["S", "2c", 0, 0, 0.5], ["S", "4i", 0.3337, 0, 0.1686]], "relaxed_in": "r²SCAN+rVV10", "starting_structure": "a calculated one from the Alexandria database"}, "values": {"net_doping_per_cm3": [1e+18, 1e+19, 1e+20, 1e+21], "seebeck_coefficient_microvolt_per_K": {"300 K": [488, 293, 116, 28], "600 K": [575, 378, 188, 65], "900 K": [636, 438, 246, 98]}, "seebeck_coefficient_with_scattering_by_density_of_states_microvolt_per_K": {"300 K": [427, 235, 80, -22], "600 K": [518, 321, 133, -15], "900 K": [570, 372, 178, 10]}, "seebeck_coefficient_by_axis_microvolt_per_K": {"best conducting": {"300 K": [491, 295, 117, 25], "600 K": [574, 377, 186, 53], "900 K": [630, 432, 239, 83]}, "second": {"300 K": [487, 292, 112, -3], "600 K": [565, 367, 175, 37], "900 K": [619, 421, 228, 82]}, "third": {"300 K": [446, 254, 120, 90], "600 K": [659, 465, 304, 150], "900 K": [758, 560, 369, 172]}}, "conductivity_over_relaxation_time_1e18_per_ohm_m_s": {"300 K": [0.038, 0.38, 3.3, 15], "600 K": [0.029, 0.29, 2.7, 14], "900 K": [0.022, 0.22, 2.0, 13]}, "conductivity_over_relaxation_time_by_axis_1e18_per_ohm_m_s": {"best conducting": {"300 K": [0.072, 0.71, 6.4, 28], "600 K": [0.056, 0.56, 5.1, 26], "900 K": [0.041, 0.41, 3.8, 22]}, "second": {"300 K": [0.038, 0.38, 3.3, 11], "600 K": [0.028, 0.28, 2.5, 10], "900 K": [0.02, 0.2, 1.8, 9.2]}, "third": {"300 K": [0.0046, 0.043, 0.27, 6.9], "600 K": [0.0038, 0.038, 0.38, 7.0], "900 K": [0.0048, 0.049, 0.5, 6.6]}}, "undoped_seebeck_coefficient_microvolt_per_K": {"900 K": -613}, "undoped_seebeck_coefficient_with_scattering_by_density_of_states_microvolt_per_K": {"900 K": -629}, "undoped_seebeck_coefficient_by_axis_microvolt_per_K": {"best conducting": {"900 K": -274}, "second": {"900 K": -668}, "third": {"900 K": -1086}}, "undoped_conductivity_over_relaxation_time_1e18_per_ohm_m_s": {"900 K": 4.6e-05}, "undoped_conductivity_over_relaxation_time_by_axis_1e18_per_ohm_m_s": {"best conducting": {"900 K": 5.7e-05}, "second": {"900 K": 4.5e-05}, "third": {"900 K": 3.6e-05}}, "undoped_carriers_of_each_sign_per_cm3": {"900 K": 550000000000000.0}, "fermi_level_below_the_valence_band_top_eV": {"300 K": [-0.08, -0.02, 0.07, 0.27], "600 K": [-0.23, -0.11, 0.03, 0.25], "900 K": [-0.4, -0.22, -0.03, 0.21]}, "conductivity_mass_in_electron_masses": {"300 K": [0.74, 0.75, 0.85, 1.8], "600 K": [0.96, 0.97, 1.1, 2.0], "900 K": [1.3, 1.3, 1.4, 2.2]}, "seebeck_mass_in_electron_masses": {"300 K": [0.96, 0.96, 0.93, 0.94], "600 K": [0.94, 0.94, 0.94, 1.1], "900 K": [1.0, 1.0, 1.0, 1.2]}, "highest_power_factor_over_relaxation_time_1e10_W_per_m_K2_s": {"300 K": 4.9, "600 K": 9.6, "900 K": 15}, "doping_at_that_power_factor_per_cm3": {"300 K": 5e+19, "600 K": 1e+20, "900 K": 3e+20}, "seebeck_coefficient_at_that_power_factor_microvolt_per_K": {"300 K": 159, "600 K": 168, "900 K": 164}, "gap_of_these_bands_eV": 1.95}, "ground_state": {"method": "r²SCAN+rVV10", "program": "dft", "energy_above_hull_meV_per_atom": 21, "magnetic_order": "none"}, "notes_on_the_results": {"notes": ["The bands have a gap of 1.95 eV, against a gap of 2.09 eV without spin–orbit coupling.", "Within 0.3 eV of their top, the valence bands have maxima at Γ (one valley) and at Γ (one valley, 0.18 eV lower).", "The sums count the calculated bands' states within 1.2 eV of the band edges, with BoltzTraP2's limit on the Fermi function's argument (fd._FD_XMAX) set to 60. For the second set, our script finds the mean squared velocity at each energy in bins of 0.005 meV, on up to eight randomly shifted k-meshes.", "BoltzTraP2 interpolated the bands from 1,409 k-points that symmetry leaves distinct, and misses further points near the edges by about 1 meV. The crystal's lattice planes lie up to 9.9 Å apart, so each k-point near a band edge was put on a line of 16 across the zone, at right angles to those planes. As a check, the sums were repeated with lines of half as many, and with a Fourier series that is smoother from one line to the next, each time with other random shifts. That changes the given tables of Seebeck coefficients and conductivities by 4% or less, with a coefficient's size taken as at least 86 μV/K and at most 500.", "The undoped values hang on the gap, and the coefficient above all on the assumption that electrons and holes have the same relaxation time. At 900 K they hold only for a perfect crystal, since a real one's defects can outnumber so few carriers. At 300 and 600 K so few carriers cross the gap that they aren't given.", "The values without an axis are for grains of all orientations side by side. In so low a symmetry the axes are the conductivity's principal ones, which are found anew at each doping and temperature. It can conduct under 5% as well along the third as it does at best, so the coefficient there is of little use."]}, "run_times": {"this_property": ["r²SCAN single point, 2 runs (12 atoms): 10 s (24 k-points) and 32 s (96 k-points) on 4 vCPUs (AMD EPYC).", "r²SCAN single point with band energies, 2 runs (12 atoms, 24 k-points): 9 s (bands at 74 k-points) and 9 s (bands at 44 k-points) on 16 vCPUs (AMD EPYC).", "r²SCAN single point with band energies (12 atoms, 24 k-points, bands at 11 k-points): 17 s on 4 vCPUs (AMD EPYC).", "r²SCAN+SOC single point with band energies, 4 runs (12 atoms, 24 k-points): from 21 s (bands at 8 k-points) to 2.4 min (bands at 256 k-points) on 16 vCPUs (Intel Xeon), summing to 5.4 min.", "r²SCAN+SOC single point with band energies, 5 runs (12 atoms, 24 k-points): from 3.7 min (bands at 201 k-points) to 10 min (bands at 200 k-points) on 16 vCPUs (Intel Xeon), summing to 37 min.", "BoltzTraP2, band interpolation and Boltzmann transport, 3 runs (12 atoms, 12 bands): from 32 s to 49 s (both of those: 1,409 irreducible k-points) on 4 vCPUs (AMD EPYC), summing to 1.9 min.", "BoltzTraP2, band interpolation and search for valleys (12 atoms, 12 bands, 414 irreducible k-points): 9 s on 4 vCPUs (Intel Xeon).", "Together these used 12 vCPU-hours."]}}